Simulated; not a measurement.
{"material": "Pm-3m FeRh(110) on Pm-3m TmAu(110)", "family": "joints between two conductors", "design": {"substrate": "TmAu", "film": "FeRh", "fit": 1}, "method": "One abrupt interface between two stoichiometric slabs in vacuum, at 0 K, with the film strained to the substrate. Indices are on the axes of each space group's standard setting. Each crystal was relaxed beforehand in r²SCAN+rVV10 in VASP. The learned potential PET-MAD ranked its faces and endings, and with D3 chose the arrangement, and but for magnetic metals and some other magnets set the film's thinning and inner displacements and each slab's far face, which DFT holds as they are. r²SCAN+rVV10 in our DFT code (PAW, 480 eV, dipole correction) relaxed up to 6 Å on each side of the interface, and the same atoms of each slab alone, for up to three pairs of endings. The values are those of the pair with the highest work of separation less the cost of its two cuts, which is the potential's less what the bare slabs gain in DFT.", "check_against_measurements": {"summary": "The works were compared with published values for 30 pairs. The 6 pairs of solid elements, whose values rest on estimated surface energies, were 0.27 J/m² off (root mean square), but the 24 of a metal on a carbide, nitride or boride, mostly measured as liquid drops and then raised by 28% (the median by which the solid metals' calculated surface energies exceed their liquids' measured surface tensions), were 1.3 J/m² too high on average, and their differences hardly beat predicting none (1.15 against 1.26 J/m²). The work functions of 41 faces, nearly all of elements, were 0.31 eV off, and 0.11 eV too low on average. Works between other compounds, and the distance, are unchecked. About a fifth of the library was added after this comparison: most of its magnets, ordered alloys and semimetals, every crystal of over 24 atoms, and those with Pr, Nd or a noble gas.", "properties": {"work of separation": {"bar": "missed, with an error in a change of 1.18 J/m², against a bar of 0.45 and 1.44 for predicting no change", "least_change_taken_as_resolved": "1.45 J/m²"}, "contact potential": {"bar": "missed, with an error in a change of 0.41 eV, against a bar of 0.30 and 0.82 for predicting no change", "least_change_taken_as_resolved": "0.45 eV"}}}, "known_limit": "Where our DFT code holds a lanthanide's 4f shell in the core, it uses pslibrary's PAW files with an added f projector. That projector was set by agreement with VASP, so a repeat in VASP isn't wholly independent.", "warnings": ["r²SCAN often makes a magnetic metal's moments too large, as it may FeRh's.", "The 4f electrons of Tm are held in the core, as for a trivalent atom, by pslibrary's PAW files with an added f projector that was set by agreement with VASP.", "Nothing tests how far the two crystals would react in time, or whether this interface could be grown. Other faces, endings or oxygen contents can give very different values."], "substrate": {"formula": "TmAu", "space_group": "Pm-3m", "lattice_lengths_A": [3.51, 3.51, 3.51], "face": "(110)", "cells_in_the_ending": 1, "outer_planes_before_relaxing": "TmAu, TmAu at 2.5 Å", "on_the_relaxed_bare_face": "each element's outermost atom lies at a depth of 0.0 Å for Tm and 0.2 Å for Au", "bare_work_function_eV": 3.62}, "film": {"formula": "FeRh", "space_group": "Pm-3m", "lattice_lengths_A": [2.984, 2.984, 2.984], "face": "(110)", "cells_in_the_ending": 1, "outer_planes_before_relaxing": "FeRh, FeRh at 2.1 Å", "on_the_relaxed_bare_face": "each element's outermost atom lies at a depth of 0.0 Å for Fe and 0.2 Å for Rh", "note": "The lattice lengths are the unstrained crystal's, and the bare levels the strained film's.", "bare_work_function_eV": 4.79}, "fit": "4 cells of FeRh(110) on 3 of TmAu(110), with [001] along [1-11], in 52.3 Å² and 78 atoms; the film is strained by +1.8% and +1.8% in the plane and −2.0% along its normal", "values": {"work_of_separation_J_per_m2": 3.28, "shortest_distance_across_A": 2.69, "contact_potential_eV": 1.17}, "standard_errors": {}, "definitions": {"work_of_separation_J_per_m2": "The energy to part the interface into two relaxed slabs, with the film still strained.", "shortest_distance_across_A": "The shortest distance between an atom of the substrate and one of the film.", "contact_potential_eV": "The film's work function less the substrate's, on the bare faces that join."}, "search": ["the learned potential PET-MAD, with D3's dispersion, relaxed 32 placings, and has a work of separation of 3.23 J/m² for this one", "TmAu ends, before relaxing and in one cell of its face, in TmAu, TmAu at 2.5 Å", "FeRh ends, before relaxing and in one cell of its face, in FeRh, FeRh at 2.1 Å", "the potential has no spin, and was given Y in place of Tm and V in place of Fe", "in the search, magnetic FeRh kept its bulk's structure throughout"], "other_endings": [], "bonding": "shortest distance across 2.69 Å (Fe–Au, the film's atom first); contacts within 1.17 times their covalent radii and 0.7 Å of both atoms' shortest: Fe–Au 7.7 per nm² at 2.69–2.98 Å, Fe–Tm 11.5 per nm² at 2.76–3.12 Å, Rh–Tm 7.7 per nm² at 2.76–2.77 Å, Rh–Au 7.7 per nm² at 2.85–2.88 Å", "magnetism": ["bulk FeRh is ferromagnetic, with 3.4 µB on Fe and 1.1 µB on Rh and 4.4 µB for each formula unit, which came lowest from 4 collinear starts in VASP's r²SCAN before it was relaxed, by 55 meV for each magnetic atom; longer and non-collinear orders weren't tried, and the real crystal's may differ", "in our DFT code's spheres, which differ from VASP's, its magnetic atoms nearest the interface have 3.2 to 3.3 µB on Fe, against 3.5 µB on Fe at the bare face; inside the slab they have 3.4 µB on Fe", "with spins started as in the bulk, the joined cell has 103.4 µB, and its parts 105.3"], "moments_of_the_structures_atoms_bohr_magnetons": [0.0, 0.0, 0.01, 0.0, -0.0, 0.0, 0.0, 0.0, -0.12, 0.02, 0.01, -0.0, 0.01, 0.0, -0.0, 0.0, 0.0, -0.0, -0.06, 0.0, 0.0, 0.0, 0.01, 0.0, -0.0, 0.0, -0.01, -0.0, -0.12, 0.02, 3.46, 1.03, 3.46, 1.09, 3.44, 1.09, 3.45, 1.1, 3.43, 1.09, 3.22, 0.81, 3.46, 1.04, 3.46, 1.09, 3.45, 1.09, 3.45, 1.1, 3.46, 1.06, 3.21, 0.83, 3.46, 1.04, 3.46, 1.09, 3.45, 1.09, 3.44, 1.1, 3.44, 1.06, 3.33, 0.81, 3.47, 1.03, 3.46, 1.09, 3.44, 1.09, 3.44, 1.1, 3.44, 1.09, 3.33, 0.83], "structure": {"cell_A": [[3.51, 4.963, 0.0], [-7.019, 4.963, 0.0], [0.0, 0.0, 38.4]], "symbols": "Tm Au Tm Au Tm Au Tm Au Tm Au Tm Au Tm Au Tm Au Tm Au Tm Au Tm Au Tm Au Tm Au Tm Au Tm Au Fe Rh Fe Rh Fe Rh Fe Rh Fe Rh Fe Rh Fe Rh Fe Rh Fe Rh Fe Rh Fe Rh Fe Rh Fe Rh Fe Rh Fe Rh Fe Rh Fe Rh Fe Rh Fe Rh Fe Rh Fe Rh Fe Rh Fe Rh Fe Rh", "substrate_atoms": 30, "positions_from_the_learned_potential_A": [[-3.51, 4.96, 7.61], [-1.76, 7.44, 7.92], [-3.51, 7.44, 10.3], [-1.76, 4.96, 10.11], [-3.51, 4.96, 12.85], [-1.75, 7.44, 12.85], [-3.52, 7.42, 15.5], [-1.76, 4.95, 15.41], [-3.58, 4.73, 17.94], [-2.03, 7.32, 18.07], [3.51, 4.96, 7.61], [1.75, 2.48, 7.92], [-0.0, 2.48, 10.3], [-5.26, 4.96, 10.11], [0.0, 0.0, 12.85], [1.75, 2.48, 12.85], [0.02, 2.51, 15.49], [-5.3, 4.96, 15.29], [-0.0, 0.01, 18.02], [1.75, 2.49, 18.02], [-0.0, 4.96, 7.61], [-1.76, 2.48, 7.92], [-0.0, 7.44, 10.3], [1.75, 4.96, 10.11], [0.0, 4.96, 12.85], [-1.75, 2.48, 12.85], [0.0, 7.44, 15.4], [1.8, 4.95, 15.3], [0.06, 5.22, 17.94], [-1.49, 2.62, 18.06], [-1.75, 4.97, 30.79], [-2.62, 7.46, 30.79], [-3.5, 6.21, 28.72], [-0.87, 6.21, 28.72], [-1.75, 4.97, 26.65], [-2.62, 7.46, 26.65], [-3.5, 6.21, 24.58], [-0.87, 6.21, 24.58], [-1.75, 4.97, 22.52], [-2.62, 7.46, 22.52], [-3.5, 6.21, 20.45], [-0.87, 6.21, 20.45], [-5.25, 7.46, 30.79], [0.89, 4.97, 30.79], [0.01, 3.73, 28.72], [-4.38, 8.7, 28.72], [-5.25, 7.46, 26.65], [0.89, 4.97, 26.65], [0.01, 3.73, 24.58], [-4.38, 8.7, 24.58], [-5.25, 7.46, 22.52], [0.89, 4.97, 22.52], [0.01, 3.73, 20.45], [-4.38, 8.7, 20.45], [-3.5, 2.49, 30.79], [-4.38, 4.97, 30.79], [-5.25, 3.73, 28.72], [-2.62, 3.73, 28.72], [-3.5, 2.49, 26.65], [-4.38, 4.97, 26.65], [-5.25, 3.73, 24.58], [-2.62, 3.73, 24.58], [-3.5, 2.49, 22.52], [-4.38, 4.97, 22.52], [-5.25, 3.73, 20.45], [-2.62, 3.73, 20.45], [-7.01, 4.97, 30.79], [-0.87, 2.49, 30.79], [-1.75, 1.25, 28.72], [-6.13, 6.21, 28.72], [-7.01, 4.97, 26.65], [-0.87, 2.49, 26.65], [-1.75, 1.25, 24.58], [-6.13, 6.21, 24.58], [-7.01, 4.97, 22.52], [-0.87, 2.49, 22.52], [-1.75, 1.25, 20.45], [-6.13, 6.21, 20.45]], "relaxed_positions_A": [[-3.51, 4.96, 7.61], [-1.76, 7.44, 7.92], [-3.51, 7.44, 10.3], [-1.76, 4.96, 10.11], [-3.51, 4.96, 12.85], [-1.75, 7.44, 12.85], [-3.53, 7.44, 15.32], [-1.76, 4.96, 15.32], [-3.58, 4.83, 17.76], [-1.9, 7.33, 17.72], [3.51, 4.96, 7.61], [1.75, 2.48, 7.92], [-0.0, 2.48, 10.3], [-5.26, 4.96, 10.11], [0.0, 0.0, 12.85], [1.75, 2.48, 12.85], [0.02, 2.49, 15.32], [-5.27, 4.98, 15.23], [-0.0, 0.01, 17.82], [1.75, 2.49, 17.72], [-0.0, 4.96, 7.61], [-1.76, 2.48, 7.92], [-0.0, 7.44, 10.3], [1.75, 4.96, 10.11], [0.0, 4.96, 12.85], [-1.75, 2.48, 12.85], [-0.0, 7.44, 15.32], [1.76, 4.94, 15.23], [0.06, 5.11, 17.76], [-1.62, 2.61, 17.72], [-1.75, 4.97, 30.46], [-2.63, 7.45, 30.46], [-3.51, 6.21, 28.39], [-0.88, 6.21, 28.39], [-1.75, 4.97, 26.32], [-2.63, 7.45, 26.32], [-3.51, 6.21, 24.24], [-0.88, 6.22, 24.25], [-1.75, 4.97, 22.15], [-2.64, 7.47, 22.2], [-3.46, 6.35, 20.06], [-0.84, 6.18, 20.14], [-5.26, 7.45, 30.46], [0.88, 4.97, 30.46], [0.0, 3.73, 28.39], [-4.39, 8.69, 28.39], [-5.26, 7.45, 26.32], [0.88, 4.97, 26.32], [0.0, 3.74, 24.24], [-4.39, 8.7, 24.25], [-5.26, 7.45, 22.18], [0.88, 4.98, 22.18], [-0.05, 3.59, 20.06], [-4.44, 8.74, 20.13], [-3.51, 2.49, 30.46], [-4.39, 4.97, 30.46], [-5.26, 3.73, 28.39], [-2.63, 3.73, 28.39], [-3.51, 2.49, 26.32], [-4.39, 4.97, 26.32], [-5.26, 3.73, 24.24], [-2.63, 3.73, 24.25], [-3.51, 2.49, 22.16], [-4.38, 4.97, 22.18], [-5.25, 3.7, 20.05], [-2.66, 3.77, 20.14], [-7.02, 4.97, 30.46], [-0.88, 2.49, 30.46], [-1.75, 1.25, 28.39], [-6.14, 6.21, 28.39], [-7.02, 4.97, 26.32], [-0.88, 2.49, 26.32], [-1.76, 1.25, 24.24], [-6.14, 6.21, 24.25], [-7.02, 4.97, 22.16], [-0.86, 2.47, 22.2], [-1.76, 1.28, 20.05], [-6.08, 6.16, 20.13]], "largest_force_eV_per_A": 0.061}, "notes_on_the_results": {"warnings": ["Real FeRh is ferromagnetic only above about 370 K, and an antiferromagnet below that (Barton et al., Sci. Rep. 7, 44397)."]}, "run_times": ["structure search with the learned potential PET-MAD and D3 (78 atoms): 81 s on 16 vCPUs (AMD EPYC).", "r²SCAN+rVV10 relaxation of a slab in our DFT code, 3 runs (30 to 78 atoms): 64 to 1,435 s each on 16 vCPUs (AMD EPYC).", "r²SCAN+rVV10 single point of a slab in our DFT code (78 atoms): 336 s on 60 vCPUs (Intel Xeon).", "r²SCAN+rVV10 single point of a slab in our DFT code, 2 runs (30 to 48 atoms): 56 to 180 s each on 16 vCPUs (AMD EPYC, Intel Xeon)."]}